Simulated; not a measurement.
{"material": "amorphous Si₃₅H₃₃C₃₂ at 1.834 g/cm³", "family": "covalent amorphous films", "design": {"base": "C", "second": "H", "second_percent": 33, "third": "Si", "third_percent": 35, "fourth": null, "fourth_percent": 0, "packing": 80}, "nominal_atomic_percent": {"C": 32.0, "H": 33.0, "Si": 35.0}, "method": "One cell of this glass, which learned potentials quenched from the melt and DFT then relaxed. One cell's values scatter about the glass's. Springs hindered gas molecules from forming while it was hot, and where there is Si they also hinder any O from bonding to C or H. The density is an input. So fast a quench leaves far more dangling bonds than a real film has, and the composition may really crystallise or unmix. VASP then calculated the cells in r²SCAN+rVV10 at one k-point, without spin. A cell counts as relaxed if no force is over 0.15 eV/Å. A learned potential proposes how the ions follow a strain or a field, and directions in which it slides are pinned. That can leave one cell's modulus a fifth too high. The moduli are Voigt's averages, an upper bound. Neighbours are counted within 0.4 Å of the sum of their covalent radii but not across four-membered rings, and their means are over the atoms other than hydrogen. The mean bond length averages each kind of bond's median, and leaves out bonds to hydrogen. The formation energy is from the elements' crystals and molecules, whose runs had their own cutoff and k-meshes, with no correction. The electrons' responses are plain r²SCAN's. The spectrum is of independent electrons on a finer mesh, with the empty bands raised by HSE06's shift. The index is at 633 nm, from ε∞ in a finite field, with that spectrum's dispersion. A defect's absorption can pull a cell's index below √ε∞.", "check_against_measurements": {"summary": "Against measurements on deposited films, at their measured densities, this method's mean error, and its root-mean-square error in a change, were: Young's modulus 15% high and 31% (9 cases, and 4 with no value); index 31% high and 76% (10 cases, and 7 with no value); dielectric constant κ 4% low and 23% (13 cases, and 1 with no value). Over amorphous materials of all sorts, they were 1% high and 2% for 50 bond lengths, and 1% high and 13% for 53 coordination numbers. The index did no better than predicting no change. No formation energy or thermal conductivity was compared.", "properties": {"Young's modulus": {"bar": "missed, with an error in a change of 31%, against a bar of 22% and 143% for predicting no change", "least_change_taken_as_resolved": "37%"}, "dielectric constant κ": {"bar": "missed, with an error in a change of 23%, against a bar of 15% and 40% for predicting no change", "least_change_taken_as_resolved": "27%"}, "mean bond length": {"bar": "missed, with an error in a change of 2.7% among films, against a bar of 2% and 22% for predicting no change", "least_change_taken_as_resolved": "4%"}, "mean coordination number": {"bar": "missed, with an error in a change of 13% (15% among films), against a bar of 10% and 69% for predicting no change", "least_change_taken_as_resolved": "17%"}}, "failed": {"refractive index": "an error in a change of 76%, against a bar of 3.5% and 18% for predicting no change"}}, "atoms_in_the_cell": {"C": 41, "H": 42, "Si": 45}, "density_g_per_cm3": 1.834, "youngs_modulus_gpa": 92.124, "mean_coordination": 4.0, "mean_bond_length_angstrom": 1.893, "formation_energy_ev_per_atom": 0.017, "pressure_gpa": -1.088, "bulk_modulus_gpa": 47.517, "shear_modulus_gpa": 39.139, "failures": [], "structure_from_the_learned_potential": {"cubic_cell_side_angstrom": 11.765, "positions_angstrom": {"C": [[6.015, 3.079, 3.396], [7.754, 1.196, 1.701], [2.597, 3.34, 4.004], [7.222, 8.275, 8.048], [8.209, 0.372, 10.302], [10.298, 2.147, 0.17], [8.446, 1.11, 4.636], [9.273, 9.989, 8.237], [8.108, 9.697, 5.376], [6.12, 11.071, 3.535], [4.527, 1.13, 5.335], [11.307, 2.231, 5.06], [7.962, 9.033, 11.057], [6.899, 11.652, 6.724], [8.76, 3.538, 9.777], [8.298, 9.886, 2.103], [10.541, 0.523, 2.741], [9.64, 6.567, 9.058], [9.505, 1.384, 7.526], [4.345, 0.957, 2.212], [4.939, 7.129, 6.224], [9.721, 4.313, 6.078], [4.761, 5.908, 3.28], [7.159, 5.531, 4.66], [8.953, 6.954, 2.763], [6.112, 8.309, 1.78], [7.082, 5.271, 7.566], [11.578, 5.24, 4.182], [9.333, 3.488, 2.875], [0.552, 2.899, 2.37], [9.991, 5.26, 0.242], [6.96, 2.887, 6.328], [7.142, 8.634, 4.784], [8.728, 7.998, 0.186], [4.694, 4.221, 5.955], [7.177, 5.293, 1.441], [10.737, 10.939, 5.709], [4.542, 10.001, 6.627], [9.675, 7.467, 5.934], [7.358, 6.151, 10.378], [5.79, 11.129, 0.384]], "H": [[11.004, 5.625, 0.466], [5.153, 6.633, 8.761], [11.471, 0.029, 2.437], [4.812, 9.626, 7.627], [2.163, 9.07, 5.437], [3.459, 8.317, 2.633], [0.063, 10.856, 5.625], [3.955, 3.608, 1.511], [1.248, 2.617, 1.569], [11.167, 5.918, 3.418], [2.178, 9.172, 7.826], [3.908, 7.063, 6.579], [11.135, 1.559, 11.534], [10.659, 6.24, 8.834], [4.949, 5.58, 11.599], [5.182, 3.373, 8.645], [0.086, 5.968, 6.926], [3.106, 10.457, 1.097], [4.52, 8.844, 4.209], [2.354, 3.032, 6.753], [3.501, 1.407, 5.599], [5.477, 8.294, 10.246], [11.66, 3.16, 7.757], [11.608, 11.547, 8.277], [1.574, 0.677, 3.946], [2.054, 11.187, 6.544], [1.785, 5.486, 2.228], [4.487, 0.614, 7.988], [2.162, 5.249, 5.929], [3.393, 0.536, 11.337], [3.838, 5.346, 3.119], [7.092, 1.922, 8.596], [3.911, 6.88, 0.886], [3.327, 10.805, 4.002], [5.667, 1.476, 10.415], [5.85, 11.043, 9.453], [7.951, 3.457, 10.529], [10.322, 10.392, 10.733], [6.225, 3.695, 11.141], [11.485, 3.898, 10.202], [10.969, 8.88, 1.712], [10.412, 9.097, 3.826]], "Si": [[7.962, 1.404, 6.45], [6.101, 6.849, 7.631], [5.313, 8.719, 5.438], [10.818, 5.903, 5.867], [6.344, 5.12, 11.543], [3.974, 11.604, 0.743], [10.619, 2.319, 1.997], [9.903, 9.29, 5.204], [6.828, 9.396, 3.139], [9.111, 7.94, 7.825], [8.989, 10.362, 10.084], [6.339, 0.164, 10.535], [1.136, 2.094, 3.99], [10.214, 3.722, 10.944], [10.28, 0.681, 4.574], [2.904, 3.978, 5.736], [1.26, 4.472, 3.177], [7.887, 4.514, 6.046], [6.334, 4.886, 3.042], [5.086, 0.031, 6.759], [9.086, 11.499, 1.907], [5.826, 3.895, 7.423], [4.43, 0.012, 3.84], [10.399, 3.785, 4.399], [7.854, 2.279, 3.177], [4.193, 2.743, 2.694], [2.669, 9.84, 6.596], [8.208, 5.223, 9.009], [9.138, 6.558, 10.918], [7.398, 11.354, 4.876], [5.288, 5.774, 5.079], [6.159, 0.361, 1.936], [7.519, 7.121, 1.519], [10.346, 11.384, 7.505], [7.688, 9.99, 7.238], [8.844, 0.996, 0.147], [6.883, 7.973, 9.911], [9.543, 8.491, 1.795], [8.49, 1.804, 9.054], [8.211, 7.074, 4.543], [5.541, 2.74, 5.165], [4.503, 7.401, 2.131], [10.629, 2.757, 6.778], [6.861, 9.653, 0.66], [9.012, 5.118, 1.88]]}}, "structure_relaxed_by_dft": {"cubic_cell_side_angstrom": 11.765, "positions_angstrom": {"C": [[5.996, 3.085, 3.383], [7.766, 1.186, 1.7], [2.607, 3.334, 4.004], [7.233, 8.288, 8.04], [8.208, 0.369, 10.288], [10.297, 2.142, 0.16], [8.443, 1.123, 4.631], [9.285, 9.999, 8.232], [8.128, 9.702, 5.352], [6.117, 11.077, 3.526], [4.54, 1.134, 5.33], [11.309, 2.233, 5.058], [7.978, 9.046, 11.056], [6.904, 11.645, 6.715], [8.754, 3.544, 9.773], [8.278, 9.873, 2.117], [10.532, 0.517, 2.735], [9.64, 6.564, 9.054], [9.512, 1.389, 7.528], [4.335, 0.947, 2.195], [4.926, 7.124, 6.248], [9.723, 4.316, 6.081], [4.751, 5.91, 3.289], [7.148, 5.537, 4.655], [8.954, 6.963, 2.782], [6.102, 8.304, 1.782], [7.084, 5.278, 7.561], [11.579, 5.233, 4.175], [9.327, 3.491, 2.869], [0.548, 2.877, 2.376], [9.985, 5.258, 0.248], [6.962, 2.887, 6.328], [7.119, 8.637, 4.807], [8.755, 8.0, 0.194], [4.696, 4.217, 5.963], [7.175, 5.295, 1.441], [10.734, 10.948, 5.701], [4.527, 10.015, 6.644], [9.677, 7.47, 5.937], [7.36, 6.159, 10.381], [5.791, 11.127, 0.378]], "H": [[11.001, 5.629, 0.47], [5.195, 6.646, 8.802], [11.464, 0.029, 2.416], [4.807, 9.643, 7.645], [2.166, 9.014, 5.477], [3.447, 8.329, 2.655], [0.063, 10.881, 5.597], [3.919, 3.613, 1.502], [1.245, 2.606, 1.566], [11.183, 5.924, 3.41], [2.146, 9.26, 7.868], [3.892, 7.031, 6.599], [11.145, 1.55, 11.538], [10.664, 6.243, 8.831], [4.939, 5.561, 11.599], [5.188, 3.39, 8.669], [0.092, 5.981, 6.937], [3.112, 10.413, 1.096], [4.494, 8.849, 4.231], [2.381, 2.986, 6.754], [3.51, 1.421, 5.585], [5.48, 8.307, 10.243], [11.673, 3.158, 7.771], [11.632, 11.557, 8.268], [1.591, 0.656, 3.96], [2.042, 11.205, 6.465], [1.789, 5.468, 2.204], [4.485, 0.625, 7.998], [2.137, 5.218, 5.965], [3.375, 0.494, 11.321], [3.835, 5.337, 3.111], [7.091, 1.917, 8.567], [3.884, 6.867, 0.894], [3.313, 10.813, 4.009], [5.66, 1.469, 10.39], [5.852, 11.009, 9.448], [7.932, 3.458, 10.516], [10.359, 10.407, 10.71], [6.26, 3.689, 11.119], [11.48, 3.9, 10.19], [10.964, 8.957, 1.769], [10.5, 9.065, 3.838]], "Si": [[7.971, 1.406, 6.447], [6.106, 6.856, 7.636], [5.291, 8.726, 5.465], [10.825, 5.904, 5.871], [6.345, 5.116, 11.536], [3.966, 11.575, 0.735], [10.607, 2.31, 1.989], [9.922, 9.288, 5.186], [6.814, 9.394, 3.151], [9.124, 7.949, 7.824], [9.008, 10.371, 10.082], [6.333, 0.155, 10.524], [1.144, 2.077, 3.989], [10.212, 3.72, 10.945], [10.279, 0.689, 4.559], [2.907, 3.961, 5.75], [1.265, 4.46, 3.168], [7.883, 4.52, 6.042], [6.328, 4.888, 3.041], [5.087, 0.044, 6.765], [9.064, 11.495, 1.915], [5.836, 3.896, 7.431], [4.428, 0.013, 3.834], [10.39, 3.784, 4.394], [7.843, 2.279, 3.172], [4.18, 2.737, 2.678], [2.655, 9.856, 6.604], [8.204, 5.227, 9.004], [9.139, 6.561, 10.926], [7.396, 11.36, 4.863], [5.277, 5.773, 5.091], [6.166, 0.361, 1.925], [7.518, 7.118, 1.539], [10.361, 11.398, 7.505], [7.704, 9.998, 7.221], [8.858, 0.968, 0.138], [6.898, 7.986, 9.91], [9.547, 8.505, 1.805], [8.487, 1.806, 9.051], [8.203, 7.085, 4.561], [5.548, 2.751, 5.157], [4.483, 7.403, 2.137], [10.639, 2.761, 6.783], [6.869, 9.652, 0.663], [9.016, 5.123, 1.887]]}}, "run_times": ["melt and quenches on learned NEPs in LAMMPS, and an anneal on PET-MAD-S 1.6, 6 runs (128 to 132 atoms): 3,560 to 8,115 s each on 4 vCPUs (AMD EPYC, Intel Xeon).", "r²SCAN+rVV10 relaxation in VASP, 4 runs (128 to 132 atoms): 729 to 1,104 s each on 16 vCPUs (AMD EPYC, Intel Xeon).", "r²SCAN response to a field in VASP, 2 runs (128 atoms): 916 to 2,110 s each on 16 vCPUs (AMD EPYC, Intel Xeon).", "r²SCAN response to a field in VASP (again, by damped steps, as the Born charges had missed their sum rule) (128 atoms): 3,172 s on 16 vCPUs (Intel Xeon).", "r²SCAN+rVV10 force constants in VASP, 2 runs (128 atoms): 1,067 to 1,075 s each on 16 vCPUs (AMD EPYC).", "r²SCAN+rVV10 elastic constants in VASP, 4 runs (128 to 132 atoms): 1,344 to 2,484 s each on 16 vCPUs (AMD EPYC, Intel Xeon).", "HSE06 levels in VASP, 2 runs (128 atoms): 118 to 135 s each on 16 vCPUs (AMD EPYC, Intel Xeon).", "r²SCAN optical spectrum in VASP, 2 runs (128 atoms): 437 to 858 s each on 16 vCPUs (AMD EPYC, Intel Xeon)."]}